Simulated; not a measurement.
{"formula": "Pd4Cu3Ga", "space_group": "I4/mmm", "property": "electric field gradients and quadrupole couplings", "method": {"name": "r²SCAN", "program": "our DFT code", "known_error": "In our tests on 74 crystals, 83 quadrupole couplings of various elements lay typically 10% from the measured ones, and within 25% four times in five, though small ones can be far off."}, "notes": ["The gradients are for atoms at rest. Vzz is the tensor's principal value of largest size. A coupling is the size of eQVzz/h, for the isotope's tabulated quadrupole moment Q (Stone, IAEA, INDC(NDS)-0833, 2021). A site's number counts its element's sites in the structure's order.", "The gradient at Pd is what is left of large parts that cancel. In our repeats of gradients over 0.3 × 10²¹ V/m² that passed our other checks, our DFT code's and VASP's sizes differed by over a quarter at 3 of 36 sites of Pd and 12 of 55 of Pt."], "caution": "Some of these results are doubtful; see the notes after them.", "structure": {"cell": {"a": 4.244, "c": 11.902}, "sites": [["Pd", "8g", 0, 0.5, 0.1242], ["Cu", "2a", 0, 0, 0], ["Cu", "4e", 0, 0, 0.2481], ["Ga", "2b", 0, 0, 0.5]], "relaxed_in": "r²SCAN", "starting_structure": "a calculated one from the Alexandria database"}, "values": {"sites": {"Pd": {"Vzz_1e21_V_per_m2": 2.62, "asymmetry": 0.61, "isotope": "105Pd", "quadrupole_coupling_size_MHz": 41.7, "highest_NQR_line_MHz": 11.8}, "Cu1": {"Vzz_1e21_V_per_m2": -1.33, "asymmetry": 0.0, "Vzz_axis": "along c", "isotope": "63Cu", "quadrupole_coupling_size_MHz": 7.08, "highest_NQR_line_MHz": 3.54}, "Cu2": {"Vzz_1e21_V_per_m2": 0.8, "asymmetry": 0.0, "Vzz_axis": "along c", "isotope": "63Cu", "quadrupole_coupling_size_MHz": 4.26, "highest_NQR_line_MHz": 2.13}, "Ga": {"Vzz_1e21_V_per_m2": 0.26, "asymmetry": 0.0, "isotope": "69Ga", "quadrupole_coupling_size_MHz": 1.09, "highest_NQR_line_MHz": 0.544}}}, "ground_state": {"method": "r²SCAN", "program": "our DFT code", "energy_above_hull_meV_per_atom": 0, "magnetic_order": "none"}, "notes_on_the_results": {"notes": ["By Löwdin's projections, Cu1's d orbitals hold 9.77 electrons, and dxy + dx²−y² − (dxz + dyz)/2 − dz² is −0.02, with z along the axis of Vzz; Cu2's d orbitals hold 9.79 electrons, and dxy + dx²−y² − (dxz + dyz)/2 − dz² is +0.01, with z along the axis of Vzz. These counts move charge from anions to cations, so they compare only between sites with like neighbours, and to about 0.03 electron. A positive imbalance makes Vzz more positive, but uneven p orbitals, which aren't counted, often outweigh it.", "At Pd and Ga, a coarser mesh of k-points may change the gradient by up to a quarter, or by 0.04 × 10²¹ V/m² where it is small."]}, "run_times": {"this_property": ["Our DFT code, r²SCAN single point with electric field gradients (8 atoms, 4,000 k-points): 21 s on 16 vCPUs (AMD EPYC).", "Our DFT code, r²SCAN single point with electric field gradients (8 atoms, 1,728 k-points): 34 s on 4 vCPUs (AMD EPYC).", "Our DFT code, r²SCAN single point (8 atoms, 864 k-points): 31 s on 4 vCPUs (AMD EPYC).", "Together these used 9.9 vCPU-minutes."]}}